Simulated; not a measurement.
{"property": "how strain changes a hop's barrier", "host": "crystalline InGaZnO4 with Ga and Zn ordered", "formula": "InGaZnO4", "defect": "an interstitial Fe", "symbol": "Fe_i", "method": "Plane-wave PAW DFT, in a supercell of 168 sites with one k-point away from Γ, Gaussian smearing of 0.01 eV and no symmetry, at 0 K and without vibrations, dispersion or spin–orbit coupling. The starts are the lowest form and the highest saddle of the lowest path for long-range travel that a search with elastic bands had found in r²SCAN, without strain and with an older build. r²SCAN relaxed the atoms to 0.005 eV/Å without strain, and to 0.01 at each strain of the series. The saddle, to twice those forces, came from a minimum-mode search that tested its curvature and order once but not its ends, and was mostly followed by relaxations across that mode and our own Newton steps along it. HSE06 and PBEsol each moved the atoms again, without strain. Each method has its own lattice and elastic constants, and its cutoff's middle is 570 eV in r²SCAN, 510 eV in HSE06 and 510 eV in PBEsol. Each relaxed cell was searched for lower electronic states, with an open shell's net spin held. A strained one starts from the unstrained structure and magnetic order, so another form may come lower under strain. Dipoles come from the stress less the perfect supercell's, averaged over the defect's own symmetry. Charged formation energies have Kumagai and Oba's correction, with r²SCAN's static permittivity and its slope in the strain. Their dipoles take the band edge's own slope, in place of the program's estimated offset. A barrier is a plain difference of energies.", "known_error": "This kind missed its check against measurements. The main methods missed five measured migration volumes, all small, by 93% of their mean size on average. Only one was in a host with a gap, germanium, where r²SCAN has the right sign but over twice the size. No saddle's anisotropy was checked. A migration volume can depend on the supercell's size, mostly in oxides and Ge. In r²SCAN a larger supercell changed 13 of 77 migration volumes by over 10% and 0.5 Å³, with a median of 19% among those. Ten of them were among the 32 in oxides, and two among the five in Ge.", "definitions": "Strain and stress are positive in tension. The conventional cell's a lies along x and its b in the plane of x and y, and tensors are listed as xx, yy, zz, yz, xz and xy. The elastic dipole is minus the formation energy's slope in the strain, with the atoms' chemical potentials fixed. The relaxation volume is that energy's slope in the pressure, where 1 Å³ is 6.24 meV/GPa. It's the crystal's change of volume at a fixed number of sites. An atom's listed neighbours are only its nearest, and may leave out bonds that are over about a tenth longer. A charged defect's values depend on where its electrons go, and have the Fermi level tied to the valence band's top unless they name the conduction band. Where a strain splits either edge, dipoles and slopes take its mean. The barrier is the saddle's energy over the lowest form's, which needn't lie beside it, and leaves out the defect's formation. The migration dipole is the saddle's less the mean over the lowest form's orientations, and a positive migration volume means that pressure raises the barrier. Under biaxial strain the crystal is a film on the named plane with a free face, and under uniaxial stress a bar along the named direction with free sides, both by linear elasticity.", "notes": ["Another form lay within 0.15 eV of the lowest, and could fall below it under strain.", "Another path's top lay within 0.15 eV of this saddle, and could come lower under strain.", "This charge needn't be the stable one at a given Fermi level.", "Without strain, one such path runs only along one line, or any equivalent one, and the search found none as low that spreads further.", "All the methods share a supercell and k-point that needn't have the host's symmetry. Where an unpaired electron has nearly equal orbitals to choose from, that can pick one or turn the dipole.", "At a biaxial strain of +2% in r²SCAN, the saddle may have changed its form, as its energy is 28 meV lower than the stresses account for.", "At some strains the program doubted the state or energy of the saddle (changed_orbitals)."], "host_crystal": {"space_group": "P2/m", "a_b_c_Å": {"r²SCAN": [5.758, 3.296, 8.828], "HSE06": [5.751, 3.292, 8.862], "PBEsol": [5.761, 3.3, 8.824]}, "β_in_r²SCAN_degrees": 103.1, "volume_per_atom_Å3": {"r²SCAN": 11.65, "HSE06": 11.67, "PBEsol": 11.67}, "bulk_modulus_GPa": {"r²SCAN": 176, "HSE06": 171, "PBEsol": 168}, "elastic_constants_in_r²SCAN_GPa": {"C11": 273, "C12": 148, "C13": 137, "C15": 7, "C22": 276, "C23": 134, "C25": -10, "C33": 220, "C35": 2, "C44": 71, "C46": -10, "C55": 70, "C66": 61}, "band_gap_eV": {"r²SCAN": 1.79, "HSE06": 3.03, "PBEsol": 1.14}, "gap_under_pressure_meV_per_GPa": {"r²SCAN": 19.7, "HSE06": 23.1, "PBEsol": 20.7}}, "lowest_form": {"charge": 2, "net_spin_μB": 4, "structure_in_r²SCAN": {"point_group_within_0.04_Å": "m", "in_words": "One Fe lies between the sites, with 4 O at 1.86 to 2.10 Å, 1 In at 2.44 Å and 2 Zn at 2.65 to 2.66 Å. One In lies between the sites, with 4 O at 2.07 to 2.12 Å and 1 Fe at 2.44 Å. A site of In, which in the perfect crystal has 6 neighbours at a mean 2.19 Å, is empty, with 6 O at 2.19 to 2.39 Å from its middle. The largest moments, in μB, are 3.44 on Fe, 0.16 on O and 0.16 on O.", "nearest_atoms_Å": ["In 0.13 -0.01 1.16", "Fe -0.19 0.01 -1.26", "O -0.93 -1.68 -0.98", "O -0.94 1.69 -0.98", "O 0.18 0.01 -3.21", "O 1.12 1.81 1.24", "O 1.12 -1.82 1.24", "O 1.90 0.00 -1.08", "O -0.03 0.00 3.26", "O -1.99 0.00 1.29", "Zn -0.93 -1.76 -3.10", "Zn -0.94 1.77 -3.10"]}, "Bader_charges_and_volumes_in_r²SCAN": "Fe +1.33 e and 9.6 Å³; In +1.70 e and 12.7 Å³; the perfect host's Ga +1.97 e and 8.1 Å³; the perfect host's In +1.96 e and 11.7 Å³; the perfect host's O -1.32 e and 13.0 Å³; the perfect host's Zn +1.34 e and 9.9 Å³", "elastic_dipole_eV": {"r²SCAN": [15.8, 11.9, 34.7, 0.0, -1.5, 0.0], "HSE06": [14.6, 10.8, 33.5, 0.0, -0.6, 0.0], "PBEsol": [14.7, 11.0, 32.5, 0.0, -1.4, 0.0]}, "relaxation_volume_Å3": {"r²SCAN": 21.6, "HSE06": 22.1, "PBEsol": 20.7}, "relaxation_volume_with_the_Fermi_level_at_the_conduction_band_Å3": {"r²SCAN": 28.0, "HSE06": 29.5, "PBEsol": 27.3}}, "saddle": {"charge": 2, "net_spin_μB": 4, "structure_in_r²SCAN": {"point_group_within_0.04_Å": "m", "in_words": "One Fe lies between the sites, with 3 O at 1.98 to 2.01 Å, 2 O at 2.23 to 2.24 Å, 1 Zn at 2.49 Å, 2 Ga at 2.54 Å and 3 In at 2.81 to 2.87 Å. The host's other largest moves are Zn by 0.30 Å. The largest moments, in μB, are 3.43 on Fe, 0.12 on O and 0.11 on O.", "nearest_atoms_Å": ["Fe 0.00 0.00 0.00", "O -1.04 1.56 -0.65", "O -1.03 -1.56 -0.66", "O 1.84 0.00 -0.80", "O 0.76 1.54 1.42", "O 0.76 -1.55 1.43", "Zn 2.01 -0.01 1.48", "Ga -1.11 -1.72 1.51", "Ga -1.12 1.71 1.51", "In 0.96 1.69 -2.02", "In 0.96 -1.70 -2.02", "In -2.06 0.00 -2.00"]}, "Bader_charges_and_volumes_in_r²SCAN": "Fe +1.30 e and 8.6 Å³", "elastic_dipole_eV": {"r²SCAN": [15.5, 7.3, 29.5, 0.0, -1.0, 0.0], "HSE06": [14.1, 6.2, 30.8, 0.0, -0.3, 0.0], "PBEsol": [15.1, 7.1, 27.7, 0.0, -0.8, 0.0]}, "relaxation_volume_Å3": {"r²SCAN": 18.2, "HSE06": 19.6, "PBEsol": 17.6}, "relaxation_volume_with_the_Fermi_level_at_the_conduction_band_Å3": {"r²SCAN": 24.5, "HSE06": 27.0, "PBEsol": 24.3}}, "hop": {"largest_moves_between_its_ends": "Fe by (0.0, 2.6, 0.0) Å, In by (-0.1, 0.1, 1.0) Å and In by (0.1, 0.1, -1.0) Å", "barrier_eV": {"r²SCAN": 0.65, "HSE06": 0.42, "PBEsol": 0.75}, "migration_dipole_eV": {"r²SCAN": [-0.3, -4.6, -5.2, 0.0, 0.5, 0.0], "HSE06": [-0.5, -4.6, -2.7, 0.0, 0.3, 0.0], "PBEsol": [0.3, -3.9, -4.8, 0.0, 0.5, 0.0]}, "migration_volume_Å3": {"r²SCAN": -3.4, "HSE06": -2.4, "PBEsol": -3.0}, "slopes_of_the_barrier": {"meV_per_%_of_biaxial_strain": {"(0 0 1)": {"r²SCAN": -16, "HSE06": 16, "PBEsol": -24}}, "meV_per_%_of_strain_under_uniaxial_stress": {"[1 0 0]": {"r²SCAN": -34, "HSE06": -21, "PBEsol": -36}}}, "classical_rates_with_an_assumed_prefactor_of_1e13_per_s": {"at_400_°C": {"log10_of_hops_per_s": {"r²SCAN": 8.1, "HSE06": 9.9, "PBEsol": 7.4}, "factor_at_1_GPa_of_pressure": {"r²SCAN": 1.4, "HSE06": 1.3, "PBEsol": 1.4}, "range_of_the_methods_in_decades": 2.5}}}, "agreement_of_the_methods": "Each of the defect's volumes and slopes has 3 methods. Of the 7 that aren't close to zero, they differ on the sign of 1 (the biaxial slope for the barrier on (0 0 1)), and their range is a median 10% of the largest size.", "series_in_r²SCAN": {"hydrostatic_pressure": {"volume_change_%": [-1.5, 0.0, 1.5], "pressure_GPa": [2.74, 0.0, -2.53], "lowest_form": {"mean_distance_from_Fe_to_its_3_nearest_O_Å": [1.894, 1.9, 1.905]}, "saddle": {"mean_distance_from_Fe_to_its_3_nearest_O_Å": [1.99, 1.993, 1.996]}, "barrier_eV": [0.588, 0.65, 0.699]}, "biaxial_strain_on_(0 0 1)": {"strain_%": [-2.0, -1.0, 0.0, 1.0, 2.0], "stress_GPa": [-5.51, -2.65, 0.0, 2.46, 4.73], "volume_change_per_unit_strain": 0.77, "lowest_form": {"mean_distance_from_Fe_to_its_3_nearest_O_Å": [1.896, 1.898, 1.9, 1.901, 1.9]}, "saddle": {"mean_distance_from_Fe_to_its_3_nearest_O_Å": [1.995, 1.987, 1.993, 2.001, 2.043]}, "barrier_eV": [0.532, 0.639, 0.65, 0.616, 0.514]}, "uniaxial_stress_along_[1 0 0]": {"strain_%": [-1.0, 0.0, 1.0], "stress_GPa": [-1.65, 0.0, 1.64], "volume_change_per_unit_strain": 0.25, "lowest_form": {"mean_distance_from_Fe_to_its_3_nearest_O_Å": [1.899, 1.9, 1.9]}, "saddle": {"mean_distance_from_Fe_to_its_3_nearest_O_Å": [1.99, 1.993, 1.995]}, "barrier_eV": [0.678, 0.65, 0.611]}}, "run_times": ["r²SCAN relaxation and search for lower states of the perfect supercell, in the DFT code (168 atoms): 88 s on 16 vCPUs (AMD EPYC).", "r²SCAN relaxation and search for lower states, in the DFT code (169 atoms): 276 s on 16 vCPUs (AMD EPYC).", "r²SCAN relaxations and searches for lower states under strain of the perfect supercell, in the DFT code, 3 runs (168 atoms): 141 to 273 s each on 16 vCPUs (AMD EPYC).", "r²SCAN relaxations and searches for lower states under strain, in the DFT code (169 atoms): 1,567 s on 16 vCPUs (AMD EPYC).", "r²SCAN saddle search and search for lower states, in the DFT code (169 atoms): 3,161 s on 16 vCPUs (AMD EPYC).", "r²SCAN saddle searches and searches for lower states under strain, in the DFT code (169 atoms): 5,334 s on 16 vCPUs (AMD EPYC).", "HSE06 relaxation and search for lower states of the perfect supercell, in the DFT code (168 atoms): 39 s on one H100.", "HSE06 relaxation and search for lower states, in the DFT code (169 atoms): 53 s on one H200.", "HSE06 saddle search and search for lower states, in the DFT code (169 atoms): 64 s on one H200.", "PBEsol relaxation and search for lower states of the perfect supercell, in the DFT code (168 atoms): 95 s on 8 vCPUs (AMD EPYC).", "PBEsol relaxation and search for lower states, in the DFT code (169 atoms): 285 s on 8 vCPUs (AMD EPYC).", "PBEsol saddle search and search for lower states, in the DFT code (169 atoms): 406 s on 8 vCPUs (AMD EPYC)."]}